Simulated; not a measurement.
{"formula": "Y3Cu3Zn8", "space_group": "Immm", "property": "plasma frequency and Fermi velocity", "method": {"name": "r²SCAN", "program": "The DFT code and BoltzTraP2 26.3.1", "known_error": "In our tests on 28 metals, its plasma frequencies missed the measured ones by 13% in the median and were mostly too high, most of all in the magnets Fe and FeSn, at 1.7 and 2.6 times the measured."}, "notes": ["BoltzTraP2 interpolated the bands from 1031 irreducible k-points. The sums over the Fermi surface are at 300 K, without spin–orbit coupling. The plasma frequency is Drude's, unscreened. All electrons are taken to have one mean free path λ, which isn't calculated. Correlations that make electrons heavier are left out."], "structure": {"cell": {"a": 4.302, "b": 8.681, "c": 12.635}, "sites": [["Y", "2a", 0, 0, 0], ["Y", "4i", 0, 0, 0.2975], ["Cu", "2d", 0.5, 0, 0.5], ["Cu", "4h", 0, 0.1793, 0.5], ["Zn", "8l", 0, 0.2881, 0.1271], ["Zn", "8l", 0, 0.3562, 0.3413]], "relaxed_in": "r²SCAN", "starting_structure": "a calculated one from the Alexandria database"}, "values": {"plasma_frequency_eV": 3.66, "rms_fermi_velocity_1e5_m_per_s": 3.97, "resistivity_times_mean_free_path_1e-16_ohm_m2": 16.6, "lowest_plasma_frequency_eV": 3.23, "highest_plasma_frequency_eV": 4.17, "resistivity_times_mean_free_path_along_best_axis_1e-16_ohm_m2": 13.7, "resistivity_times_mean_free_path_along_worst_axis_1e-16_ohm_m2": 21.0}, "ground_state": {"method": "r²SCAN", "program": "dft", "energy_above_hull_meV_per_atom": 46, "magnetic_order": "none"}, "notes_on_the_results": {"notes": ["The plasma frequency is 4.17 eV along a, 3.52 along c and 3.23 along b, with a root mean square of 3.66. On their own k-mesh, these sums have 0.55 states per eV and atom at the Fermi level.", "The resistivity times λ is 13.7 × 10⁻¹⁶ Ω m² along a, 16.8 along c and 21.0 along b, with a harmonic mean of 16.6."]}, "run_times": {"this_property": ["r²SCAN single point with band energies, 7 runs (14 atoms, 288 k-points): from 12 s (bands at 64 k-points) to 51 s (bands at 1,031 k-points) on 16 vCPUs (AMD EPYC), summing to 3.4 min.", "BoltzTraP2, band interpolation and Boltzmann transport, 4 runs (14 atoms, 9 bands): from 3 s (64 irreducible k-points) to 9 s (1,031 irreducible k-points) on 4 vCPUs (Intel Xeon), summing to 21 s.", "Together these used 55 vCPU-minutes."]}}